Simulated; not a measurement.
{"step": "HfCl2* → HfCl* + Cl*", "face": "HfSi(210)", "about": "Part of a network of reactions for the thermal atomic layer deposition of HfSi on itself. The slab was cut from the crystal at rev-vdW-DF2's lattice (a = 6.878, b = 3.778, c = 5.234 Å), and is 6.0 Å thick, with its lowest 42% of atoms held and Si outermost. In rev-vdW-DF2 it had the lowest surface energy of 39 endings of 9 low-index faces that aren't polar, each in its smallest cell, at chemical potentials midway between those of the film's equilibria with its two neighbouring solids. In rev-vdW-DF2's tests of this slab with Cl, CO and an adatom, a finer k-mesh than the energies' moved an energy of adsorption by up to 0.004 eV (0.2%), a wider cell (where the site was the same) by 0.009 eV (0.5%), and more held layers by 0.07 eV (4.1%), where the percentages are of those energies' mean size.", "method": "Plane-wave PAW DFT in our DFT code. rev-vdW-DF2 made the structures and vibrations, from starts that learned potentials proposed, and r²SCAN+rVV10, optB88-vdW and RPBE are single points on those structures. optB88-vdW is close kin to rev-vdW-DF2, so their agreement shows little, and RPBE has no dispersion, so it binds large fragments too weakly. A star marks what is adsorbed. Each fragment is alone in its cell on a clean face, where a film that grows is crowded and rough. Energies are electronic, with no zero-point energy unless they say so. The slab is Hf24Si24, with its lowest 20 atoms held, in a cell of 1.07 nm² by 22.5 Å, with a dipole correction. Its k-mesh is 2×2 shifted for structures and 3×3 for energies, which are extrapolated from a Gaussian smearing of 0.2 eV. Each energy had a search for lower electronic states. rev-vdW-DF2's also tested for a magnet, and the other methods have spin only where it found one. Wavenumbers are with the slab held still, so by the reduced mass the stretch of a bond to one of its atoms is too low, by up to about half where that atom is much the lighter. Reactants and products are each at their lowest found, and apart, from runs that aren't among those timed here. Atoms count as bonded within 1.22 times the sum of their covalent radii plus 0.1 Å, and hollows of different stacking aren't told apart.", "search": "The learned potential PET-MAD began 18 scans and 40 guesses with the bonds half made, and refined the lowest, which it also tried at 24 other places. Another learned potential climbed from 32 copies of the lowest tops. DFT tried 4 of the lowest paths, and a lower one may exist. Moves between sites and conformers are taken to be faster than the step. One calculator jumped between all these structures, which is the likely cause of any warning on its trajectory's energy.", "known_errors": ["Against 15 barriers of small molecules on Ru, Rh, Ir and NiAl, derived from measurements (three are those of functionals that match molecular beams, one of them RPBE), the mean absolute error was 0.41 eV (46% of the mean size) in rev-vdW-DF2, 0.50 (55%) in r²SCAN+rVV10, 0.35 (39%) in optB88-vdW and 0.16 (18%) in RPBE. On average rev-vdW-DF2 put the 7 from the gas 0.56 eV (77%) too low, the 5 splittings on the surface 0.29 eV (31%) too low and the 3 recombinations 0.28 eV (22%) too high. In rev-vdW-DF2, 29 differences between them of over 0.2 eV (0.87 on average) were 58% off, and 86% had the right sign. So rev-vdW-DF2 missed our pass mark (0.2 eV and 25%, with differences under 50% off and 85% right in sign). RPBE met it. Trends between faces are barely tested. No measured case had a halogen, a precursor or a large ligand, or was on Mo or a silicide.", "In all 26 whole reactions that were checked against tabulated enthalpies (of metal halides, carbonyls and RuO₄), all four methods put the way from the gaseous precursor to the film too far uphill, by a mean 1.6 to 1.9 eV a molecule (47% to 57% of the mean size). Their spread doesn't show this error, and how it's shared among the steps is unknown.", "A random 162 steps were searched again on PET-MAD alone, about three times as hard and from another seed. In rev-vdW-DF2 its top was over 0.1 eV lower (about 14% of a typical barrier) in 24, and that much higher in 11. Only 10 of the lower ones were converged saddles that lead to the products, and those were at most 0.5 eV lower.", "As a test of the program alone, VASP made r²SCAN+rVV10 single points on the same structures for 1099 steps of smaller fragments without spin. Its barriers differed from our DFT code's by a mean 0.004 eV (0.6% of their mean size), and by at most 0.03."], "outcome": "The top is a saddle that was converged on DFT's forces, with a negative curvature along its mode. DFT relaxations from its two sides gave the structures before and after it. Those could stop at 0.05 eV/Å, so either may be a shelf and no true minimum.", "top_above_the_reactants_eV": {"rev-vdW-DF2": 1.35, "r²SCAN+rVV10": 1.5, "optB88-vdW": 1.35, "RPBE": 1.22, "range": "0.28 eV, 21% of their mean size (0.15 eV without RPBE)"}, "reaction_energy_eV": {"rev-vdW-DF2": 1.06, "r²SCAN+rVV10": 1.22, "optB88-vdW": 1.03, "RPBE": 0.99, "range": "0.23 eV, 21% of their mean size (0.19 eV without RPBE)", "signs": "agree"}, "rates": {"about": "By transition-state theory, at kT/h over the highest in free energy of the top and the two sides, with no tunnelling, diffusion or count of equivalent paths. Where two fragments meet, a constant is per site, and is to be multiplied by both coverages. The adsorbate's atoms vibrate harmonically on a rigid slab, with imaginary modes and those under 50 cm⁻¹ raised to that, which understates the entropy of what is loosely bound.", "°C": [200, 300, 400], "forward": {"rev-vdW-DF2_zero_point_change_to_the_top_eV": -0.02, "rev-vdW-DF2_prefactor_over_the_top_at_300_°C_per_s": "1.3e+13", "log10_rate_constant_per_s": {"rev-vdW-DF2": [-1.1, 1.4, 3.2], "r²SCAN+rVV10": [-2.7, 0.1, 2.1], "optB88-vdW": [-1.1, 1.4, 3.1], "RPBE": [0.3, 2.6, 4.2], "range": [3.0, 2.5, 2.1], "range_without_RPBE": [1.6, 1.3, 1.1]}}, "backward": {"rev-vdW-DF2_zero_point_change_to_the_top_eV": -0.01, "rev-vdW-DF2_prefactor_over_the_top_at_300_°C_per_s": "4.7e+12", "log10_rate_constant_per_s": {"rev-vdW-DF2": [9.7, 10.2, 10.6], "r²SCAN+rVV10": [9.8, 10.3, 10.7], "optB88-vdW": [9.4, 9.9, 10.4], "RPBE": [10.4, 10.8, 11.1], "range": [1.0, 0.9, 0.7], "range_without_RPBE": [0.4, 0.4, 0.3]}}}, "in_rev-vdW-DF2": {"apart": {"HfCl2*": "Hf to 3 Hf and 2 Si; Cl to 1 Hf (×2)", "HfCl*": "Hf to 4 Hf and 2 Si; Cl to 1 Hf", "Cl*": "Cl to 1 Hf"}, "along_the_path": {"before": {"eV_against_the_top_on_the_structures_mesh": -1.38, "parting_Hf1–Cl3_Å": 2.44, "bonded": "Hf to 3 Hf and 2 Si; Cl to 1 Hf (×2)"}, "top": {"eV_against_the_top_on_the_structures_mesh": 0.0, "parting_Hf1–Cl3_Å": 3.23, "bonded": "Hf to 4 Hf and 2 Si; Cl to 2 Hf"}, "after": {"eV_against_the_top_on_the_structures_mesh": -0.07, "parting_Hf1–Cl3_Å": 3.95, "bonded": "Hf to 4 Hf and 2 Si; Cl to 2 Hf"}}, "at_the_top": {"bonds_to_the_slab_Å": {"Hf1–Si(s)": [2.56, 2.77], "Hf1–Hf(s)": [3.2, 3.28, 3.49, 3.5], "Cl3–Hf(s)": [2.7, 2.83]}, "own_bonds_Å": {"Hf1–Cl2": 2.34}, "bader_charge_e": -0.15, "bader_charges_e": {"Hf1": 1.19, "Cl2": -0.64, "Cl3": -0.7}, "work_function_eV": {"clean": 4.4, "with_it": 5.03}, "d_band_centre_of_the_bonded_atoms_when_clean_eV": 1.41, "largest_move_of_a_slab_atom_Å": 0.4, "wavenumbers_cm-1": "74i 25 31 64 86 108 124 193 354", "structure_Å": "Hf1 0.00 0.00 1.46; Cl2 0.51 0.45 3.70; Cl3 -3.04 -1.08 1.66; Si(s) -0.04 0.02 -1.10; Hf(s) -2.69 0.04 -0.78; Hf(s) 2.35 1.24 -0.80; Hf(s) -0.57 2.55 -0.39; Hf(s) 1.83 -1.98 -0.42; Si(s) -0.80 -2.14 -0.10; Hf(s) -3.34 -3.12 -0.29"}}, "run_times": ["a search for a fragment's poses with the learned potential PET-MAD (51 atoms): 181 s on 16 vCPUs (AMD EPYC).", "a search for a step's saddles with the learned potential PET-MAD (51 atoms): 553 s on 16 vCPUs (Intel Xeon).", "rev-vdW-DF2 search for a saddle and its ends in our DFT code, with the learned potential PET-MAD choosing the steps, 2 runs (51 atoms): 572 to 869 s each on 16 vCPUs (AMD EPYC, Intel Xeon).", "rev-vdW-DF2 relaxation of a slab in our DFT code (48 atoms): 69 s on 16 vCPUs (Intel Xeon).", "rev-vdW-DF2 single point on a slab in our DFT code, with a search for lower electronic states, 3 runs (48 to 51 atoms): 25 to 248 s each on 16 vCPUs (AMD EPYC, Intel Xeon).", "r²SCAN+rVV10 single point on a slab in our DFT code, with a search for lower electronic states, 2 runs (48 to 51 atoms): 90 to 99 s each on 16 vCPUs (AMD EPYC).", "optB88-vdW single point on a slab in our DFT code, with a search for lower electronic states, 2 runs (48 to 51 atoms): 50 to 152 s each on 16 vCPUs (AMD EPYC, Intel Xeon).", "RPBE single point on a slab in our DFT code, with a search for lower electronic states, 2 runs (48 to 51 atoms): 24 to 45 s each on 16 vCPUs (AMD EPYC, Intel Xeon).", "searches for saddles and their ends with a learned potential, and not DFT (51 atoms): 32 s on one shared H100.", "rev-vdW-DF2 force constants of an adsorbate by finite differences in our DFT code (51 atoms): 236 s on 16 vCPUs (AMD EPYC)."]}